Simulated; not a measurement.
{"series": "Ni between the atoms in BP, at each charge, as a scatterer of heat", "what_changes": "the charge", "about": "These values are gathered from the members' own records, and the series may have further members that aren't given here. A pair of members is compared in the methods that have both. The methods disagree on it if two put it in opposite orders, each by more than any stated margin, and it's otherwise too close to tell if one is within that margin. Signs are counted likewise. A percentage is null where the mean size is within the margin. Agreement between methods doesn't show that they're right.", "quantities": [{"quantity": "the thermal resistivity that 1e20 defects per cm³ add at 300 K, in m K/kW", "methods_and_checks": ["Each value is from VASP's force constants in that method, our T-matrix for one defect, and phono3py's Boltzmann equation, with our own sum over the three lowest branches. HSE06 and PBEsol take part of their force constants from r²SCAN, so the three aren't independent. Scattering by free carriers is left out, and for dopants that give them the measured added resistivity is typically four times r²SCAN's. For other impurities r²SCAN's is typically off by a factor of 1.6, either way. Both missed our pass mark of 1.5. Defects nearly always lower the conductivity, so the tally of signs says little here."], "members": [{"member": "a charge of +1", "r²SCAN": 4.15}, {"member": "a charge of 0", "r²SCAN": 2.49, "HSE06": 2.35, "PBEsol": 2.84}]}, {"quantity": "the fall in the conductivity, as a mean over directions, at 300 K with 1e20 defects per cm³, in per cent", "methods_and_checks": ["Each value is from VASP's force constants in that method, our T-matrix for one defect, and phono3py's Boltzmann equation, with our own sum over the three lowest branches. HSE06 and PBEsol take part of their force constants from r²SCAN, so the three aren't independent. Scattering by free carriers is left out, and for dopants that give them the measured added resistivity is typically four times r²SCAN's. For other impurities r²SCAN's is typically off by a factor of 1.6, either way. Both missed our pass mark of 1.5. Defects nearly always lower the conductivity, so the tally of signs says little here."], "members": [{"member": "a charge of +1", "r²SCAN": 65.2}, {"member": "a charge of 0", "r²SCAN": 52.9, "HSE06": 54.7, "PBEsol": 57.4}]}]}